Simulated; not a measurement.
{"formula": "ScHf3Ge4", "space_group": "Pm", "property": "optical response and colour of a metal", "method": {"name": "r²SCAN", "program": "dft", "known_error": "In our tests on 21 metals, its reflectance near 633 nm missed the measured one by 4 percentage points in the median, but by 19 to 28 in copper, TiN and AuAl₂, and in an earlier test by 38 in VN."}, "notes": ["The spectrum is that of independent particles, without local fields or spin–orbit coupling. The free electrons' damping isn't calculated, but taken as 0.1 eV. The transitions between bands are smeared by 0.1 eV, and their lifetimes, which would smooth peaks and dips, are left out.", "A reflectance is a flat surface's at normal incidence, and the colour is that of its mirror reflection in daylight. They and ε are means over polarisations. The film is free-standing and has that mean ε, and the sunlight is AM1.5G. The sphere is far smaller than the wavelength, and a value for a range is a mean over photon energy.", "The lowest plasmon is taken as the first energy at which ε₁ rises through zero with an ε₂ under 2, or under 5 if that zero is sharp. The strongest peak of energy loss can lie far higher. Over 8 eV ε₁ often grazes zero, so the plasmon can be many eV wide, and another zero could have counted. Its energy hasn't been tested against measurement."], "structure": {"cell": {"a": 5.353, "b": 3.883, "c": 7.059, "beta": 90.31}, "sites": [["Sc", "1a", 0, 0, 0], ["Hf", "1a", 0.2341, 0, 0.5018], ["Hf", "1b", 0.4956, 0.5, 0.1447], ["Hf", "1b", 0.7307, 0.5, 0.6404], ["Ge", "1a", 0.5259, 0, 0.8696], ["Ge", "1a", 0.7082, 0, 0.3704], ["Ge", "1b", 0.0197, 0.5, 0.2732], ["Ge", "1b", 0.2069, 0.5, 0.7752]], "relaxed_in": "r²SCAN", "starting_structure": "a guess, made by putting other elements into another crystal's structure, and relaxing or resizing it with learned potentials"}, "values": {"unscreened_plasma_energy_of_free_electrons_eV": 3.43, "least_unscreened_plasma_energy_over_polarisations_eV": 2.68, "polarisation_of_plasmon_and_onset": "in the direction in which the crystal conducts best", "lowest_plasmon_eV": 17.92, "interband_onset_eV": null, "reflectance_percent": {"450 nm": 44, "550 nm": 47, "633 nm": 51, "650 nm": 51}, "permittivity_at_633_nm": {"ε1": 3.1, "ε2": 20}, "interband_ε2": {"0.5 eV": 32, "0.75 eV": 34, "1 eV": 31, "1.25 eV": 27, "1.5 eV": 24, "2 eV": 19, "3 eV": 15, "5 eV": 12}, "colour_CIELAB": {"L*": 74, "a*": 2, "b*": 3, "C*": 4}, "sunlight_absorbed_by_an_opaque_piece_percent": 47, "daylight_through_a_10_nm_film_percent": 26, "width_of_hyperbolic_range_eV": 0.0, "absorption_of_a_small_sphere_in_water_um2_per_um3": {"400 to 700 nm": 13, "700 to 1350 nm": 5.1}, "mean_interband_ε2_from_800_to_2500_nm": 30}, "ground_state": {"method": "r²SCAN", "program": "dft", "energy_above_hull_meV_per_atom": 9, "magnetic_order": "none"}, "notes_on_the_results": {"notes": ["The free electrons' plasma energy is 3.43 eV (4.4 along b, 3.0 at 13° from a and 2.7 at 13° from c). The plasmon is given for light polarised in the direction in which the crystal conducts best. That polarisation's ε₁ first rises through zero at 1.78 eV, but with an ε₂ of 17 that is too damped to count as a plasmon. The lowest zero that is sharp, or has little loss, is the plasmon at 17.92 eV.", "For light polarised in the direction in which the crystal conducts best, the ε₂ of the transitions between bands is already over 1 at 0.3 eV, the lowest energy that is looked at, so no onset is given. A clear window, in which it stays under 1 just above the plasmon, is looked for only where the plasmon lies under 5 eV.", "At 633 nm, depending on the polarisation, the reflectance runs from 47 to 54%, a contrast of 7 points.", "The absorption of a small sphere of it in water has no strong, clear peak between 0.5 and 5 eV, but rises to 42 μm² per μm³ by 5 eV. The sphere's plasmon needs ε₁ near −3.5 and a small ε₂.", "From 4.21 eV to 5.57 eV, ε₁ is negative for one polarisation and positive for another, and that is the widest of several such stretches. But to count as hyperbolic it has to be larger in size than ε₂ in both, and no such range is 0.05 eV wide. Within that stretch it comes nearest at 5.40 eV, where ε is −1.2 + 11i at 30° from a and 0.75 + 12i along b."]}, "run_times": {"this_property": ["r²SCAN single point with independent-particle optics (8 atoms, 384 k-points, 96-point k-mesh for the optics, 137 bands, k·p interpolation between the k-points): 2.2 min on 4 vCPUs (AMD EPYC)."]}}